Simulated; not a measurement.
{"formula": "GeF2", "space_group": "P2_12_12_1", "property": "large polarons", "method": {"name": "r²SCAN+rVV10, by Fröhlich's model and Feynman's solution of it, from the band masses, the Born charges and the vibrations at Γ, with the response to a field in r²SCAN", "program": "dft", "known_error": "In our tests on six simple semiconductors and halides, the electrons' coupling lay within 20% of the value that follows from measurements in five (listed by Devreese, arXiv:cond-mat/0004497) and was half of it in CuCl (whose measured phonon we took from memory), and holes, edges of d or f bands and compounds of Pb, Bi or Po weren't tested."}, "notes": ["Masses are in electron masses, at the polar phonons' energy from each band edge, and α is the Fröhlich coupling. The model leaves out short-range forces, which can trap a carrier whatever its α.", "Here k is in the reciprocal vectors of the cell that is given.", "The remaining notes are on the crystal's structure and ground state.", "The gap of a halide in r²SCAN+rVV10 is typically 25 to 35% too narrow, by our tests."], "caution": "Some of these results are doubtful; see the notes after them.", "structure": {"cell": {"a": 4.458, "b": 5.118, "c": 8.02}, "sites": [["Ge", "4a", 0.2479, 0.0052, 0.1271], ["F", "4a", 0.0399, 0.5886, 0.5275], ["F", "4a", 0.0691, 0.2337, 0.2841]], "relaxed_in": "r²SCAN+rVV10", "starting_structure": "a measured one from the Crystallography Open Database"}, "values": {"electron_frohlich_coupling": 5.52, "electron_polaron_binding_meV": null, "electron_polaron_mass_m_e": null, "hole_frohlich_coupling": 7.96, "hole_polaron_binding_meV": null, "hole_polaron_mass_m_e": null, "mean_longitudinal_polar_phonon_meV": 41}, "ground_state": {"method": "r²SCAN+rVV10", "program": "dft", "energy_above_hull_meV_per_atom": 21, "magnetic_order": "none"}, "notes_on_the_results": {"notes": ["ε∞ is 3.04 and ε₀ is 18.4, and 1/ε∞ − 1/ε₀, as a mean over directions, is 0.272. The longitudinal polar modes that screen most lie between 15 and 72 meV. One mean stands for them only roughly.", "Electrons, at a point near k = (0, 0.37, 0): the conductivity mass is 1.1, and α uses ⟨√m⟩² = 1.1. Summed over the polar modes, α is 5.52, and with a mean phonon of 41 meV the length √(ħ/2mω) is 9.2 Å. The polaron is bound by 248 meV, and its mass is 6.2. The polaron's binding and mass count as no value, since so strongly coupled a carrier may well trap itself and hop, which a large polaron's model doesn't describe.", "Holes, at Γ: the conductivity mass is 2.3, and α uses ⟨√m⟩² = 2.3. Summed over the polar modes, α is 7.96, and with a mean phonon of 41 meV the length √(ħ/2mω) is 6.3 Å. The polaron is bound by 394 meV, and its mass is 91. The polaron's binding and mass count as no value, since so strongly coupled a carrier may well trap itself and hop, which a large polaron's model doesn't describe.", "The remaining notes are on the crystal's structure and ground state.", "Its volume ends 9% smaller than in the measured structure from which it began. The calculation leaves out thermal and zero-point expansion."]}, "run_times": {"this_property": ["r²SCAN+rVV10 finite-difference Γ-point phonons with their ground state (12 atoms, 48 k-points): 40 s on 16 vCPUs (AMD EPYC).", "r²SCAN DFPT permittivity and Born charges with their ground state (12 atoms, 48 k-points, further k-points of its own for the field's response): 9 s on 16 vCPUs (AMD EPYC).", "r²SCAN+rVV10 single point with band energies (12 atoms, 48 k-points, bands at 99 k-points): 6 s on 16 vCPUs (AMD EPYC).", "r²SCAN+rVV10 single point with band energies, 3 runs (12 atoms, 48 k-points): from 13 s (bands at 1 k-point) to 21 s (bands at 56 k-points) on 4 vCPUs, summing to 53 s.", "Together these used 18 vCPU-minutes."]}}